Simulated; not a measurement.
{"formula": "MgMn2Au8", "space_group": "C2/m", "property": "magnetic ground state among collinear orders", "method": {"name": "r²SCAN", "program": "dft", "known_error": "On metals of V to Ni other than oxides and halides in our tests, it told rightly whether a magnet has a net moment or is an antiferromagnet in 82 of 96, made strong magnets' net moments 14% too large on average, and gave moments to 13 of 22 that have no magnetic order. Its competing phases and elements may have used any of our builds. Put on one zero, their energies agreed within 0.13 meV per atom in nine of ten, but about one magnetic run in fifty ended in another state."}, "notes": ["The moments are spins alone, and a site's is that within a sphere whose radius is about 0.4 of its atom's shortest bond.", "The values with spin–orbit coupling rest on a further run, with no atom moved and the spins started along c. All the others leave it out.", "Plain r²SCAN's moments in the antiferromagnetic metals that we tested were about right where the measured ones are large, but 1 to 2 μB too high where those are about 2 μB or less. Plain r²SCAN also gives moments, small or large, to many metals that have no magnetic order."], "caution": "Some of these results are doubtful; see the notes after them.", "structure": {"cell": {"a": 14.651, "b": 4.089, "c": 6.555, "beta": 107.27}, "sites": [["Mg", "2a", 0, 0, 0], ["Mn", "4i", 0.2764, 0, 0.3563], ["Au", "4i", 0.0997, 0, 0.451], ["Au", "4i", 0.1804, 0, 0.9109], ["Au", "4i", 0.3591, 0, 0.8091], ["Au", "4i", 0.4558, 0, 0.272]], "relaxed_in": "r²SCAN", "starting_structure": "a calculated one from the Alexandria database"}, "values": {"magnetic_order": "antiferromagnetic", "kind_of_order_is_decided_in_this_method": true, "net_moment_μB_per_formula_unit": 0.0, "site_moments_μB": {"Mn": [4.26, -4.26]}, "with_spin_orbit": {"sizes_of_spin_moments_μB": {"Mn": 4.25}}, "without_it_on_the_same_k_points": {"sizes_of_spin_moments_μB": {"Mn": 4.25}}, "list_of_orders": [{"order": "the ground state's order (spins opposed in all of the Mn–Mn pairs at 3.10 Å, all at 4.92 Å, all at 6.15 Å, none at 6.58 Å and all at 6.60 Å)", "energy_meV_per_magnetic_atom": -8.3}, {"order": "spins opposed in all of the Mn–Mn pairs at 3.10 Å, none at 4.92 Å, all at 6.15 Å, all at 6.58 Å and all at 6.60 Å", "energy_meV_per_magnetic_atom": -8.1}, {"order": "spins opposed in all of the Mn–Mn pairs at 3.10 Å, none at 4.92 Å, none at 6.15 Å, all at 6.58 Å and all at 6.60 Å", "energy_meV_per_magnetic_atom": -5.4}, {"order": "parallel spins", "energy_meV_per_magnetic_atom": 0}]}, "ground_state": {"method": "r²SCAN", "program": "dft", "energy_above_hull_meV_per_atom": 20}, "notes_on_the_results": {"notes": ["By their coarse meshes of k-points, the list's energies can be several meV off.", "Spins are opposed in all of the Mn–Mn pairs at 3.03 Å and in none at 4.09 Å. The spins form alternating (001) layers, 1.8 to 4.5 Å apart.", "This is the lowest state found from 12 collinear starts. The list's distances and energies, per Mn, are from rougher runs with fewer k-points, on the structure relaxed from parallel spins. With the two compared states relaxed and with the full k-points, this state lies 21 meV per Mn below parallel spins. The list leaves out further states, from +3.4 up.", "This order ends lower than in the list, after a relaxation that strains the crystal by up to 1.1% and shifts atoms by up to 0.05 Å."]}}